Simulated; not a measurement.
{"material": "amorphous Hf₀.₆P₀.₄O₁.₆N₀.₄ on 4H-SiC", "family": "amorphous insulators on GaN and silicon carbide", "design": {"channel": "4H-SiC", "host": "Hf", "guest": "P", "share": 0.4, "nitrogen": 0.2}, "what": "one periodic stack of amorphous Hf₀.₆P₀.₄O₁.₆N₀.₄ and 4H-SiC(0001), with two interfaces", "formula": "Hf21C120H24N16O65P14Si120", "method": "Quenched from the melt with the learned potential PET-MAD, and partly relaxed in r²SCAN with the channel's inner planes held. The barriers use this stack's line-up, HSE06 edges for the channel, and dielectric-dependent PBE0 edges for the vibrating glass. The channel is two mirrored halves, whose backs are capped with hydrogen and face each other across a gap.", "check_against_measurements": {"summary": "Barriers for holes were compared with 18 photoemission values from three groups, mostly of simple oxides on GaN. A change of insulator within one group's values was 0.63 eV off, against 1.03 eV for predicting no change, but among the metal oxides alone it was hardly better than predicting no change. Barriers for electrons failed the same check (1.6 eV off, no better than no change), and oxynitrides, the interface's own dipole and the other properties are unchecked.", "properties": {"barrier for holes": {"bar": "missed, with an error in a change of 0.63 eV, where 0.5 was allowed and predicting no change gives 1.03", "least_change_taken_as_resolved": "0.65 eV"}}, "failed": {"barrier for electrons": "an error in a change of 1.63 eV, against a bar of 0.50 and 1.60 for predicting no change"}}, "known_limit": "Against 12 measured cases on GaN and SiC, ten of this method's conduction edges were within about 0.8 eV, as often high as low. MgO's was about 3 eV too low, and that of an oxide of Al and Ti 1.5 eV too high. So a change in the barrier for electrons between insulators was no better than predicting none.", "caveats": ["By our own rule, a cell is partly crystallised if its cations' strongest Bragg peak is over half a perfect crystal's. Glassy ones have 0.15 to 0.4 of it, and some lie between.", "The hybrid's gaps of these glasses can miss those of real films by about 2 eV either way. Silica's is 9.9 eV against a measured 8.9 (Afanas'ev and Stesmans, 2000), and MgO's barriers on GaN are 2.3 eV for holes and 0.1 for electrons, against a measured 1.2 and 2.8 (Supardan and colleagues, 2019)."], "against_photoemission": "This very pair wasn't compared. In the check's HfO₂ on 4H-SiC, the insulator's conduction edge over the channel's valence edge is 0.23 eV above one group's measured value, and the barrier for holes is 0.57 eV above one group's measured value. Nitrogen moves the valence edge, and this design may miss by another amount.", "quench_ps": 13.8, "partly_crystallised": false, "strongest_bragg_peak_of_the_cations": 0.299, "barriers_ev": {"electrons": 2.177, "holes": 0.899}, "r2scan_gap_at_one_k_point_ev": 1.458, "largest_force_left_ev_angstrom": 0.679, "structure_from_learned_potential": {"lattice_angstrom": [[9.228, 5.328, 0.0], [-9.228, 5.328, 0.0], [0.0, 0.0, 46.829]], "sites_fractional": [["Si", 0.0053, 0.5038, 0.5854], ["Si", 0.1726, 0.8377, 0.5857], ["Si", 0.0021, 0.0081, 0.5874], ["Si", 0.1715, 0.3406, 0.5865], ["Si", 0.3373, 0.67, 0.5857], ["Si", 0.3375, 0.1682, 0.589], ["Si", 0.5028, 0.5036, 0.5848], ["Si", 0.6723, 0.8338, 0.5839], ["Si", 0.5059, 0.0023, 0.5846], ["Si", 0.6672, 0.3379, 0.5848], ["Si", 0.8374, 0.6709, 0.5851], ["Si", 0.8344, 0.1718, 0.5851], ["C", 0.1701, 0.6701, 0.5722], ["C", 0.3376, 0.0034, 0.5729], ["C", 0.1712, 0.1711, 0.5744], ["C", 0.3365, 0.5044, 0.572], ["C", 0.5034, 0.8341, 0.5717], ["C", 0.4994, 0.334, 0.5725], ["C", 0.6711, 0.6677, 0.5711], ["C", 0.8373, 0.0047, 0.5719], ["C", 0.6677, 0.1712, 0.5714], ["C", 0.8377, 0.5035, 0.5722], ["C", 0.0046, 0.8401, 0.5735], ["C", 0.0038, 0.3373, 0.5721], ["Si", 0.1672, 0.667, 0.5316], ["Si", 0.334, 0.001, 0.532], ["Si", 0.1675, 0.1673, 0.5326], ["Si", 0.3336, 0.5008, 0.5316], ["Si", 0.5002, 0.8331, 0.5313], ["Si", 0.4991, 0.3326, 0.5318], ["Si", 0.6674, 0.6666, 0.5311], ["Si", 0.8346, 0.001, 0.5315], ["Si", 0.6665, 0.1675, 0.5313], ["Si", 0.834, 0.5004, 0.5315], ["Si", 0.0007, 0.8351, 0.532], ["Si", 0.0008, 0.3341, 0.5317], ["C", 0.1667, 0.5, 0.5181], ["C", 0.3333, 0.8333, 0.5181], ["C", 0.1667, 1.0, 0.5181], ["C", 0.3333, 0.3333, 0.5181], ["C", 0.5, 0.6667, 0.5181], ["C", 0.5, 0.1667, 0.5181], ["C", 0.6667, 0.5, 0.5181], ["C", 0.8333, 0.8333, 0.5181], ["C", 0.6667, 1.0, 0.5181], ["C", 0.8333, 0.3333, 0.5181], ["C", 0.0, 0.6667, 0.5181], ["C", 0.0, 0.1667, 0.5181], ["Si", 0.1667, 0.5, 0.4777], ["Si", 0.3333, 0.8333, 0.4777], ["Si", 0.1667, 1.0, 0.4777], ["Si", 0.3333, 0.3333, 0.4777], ["Si", 0.5, 0.6667, 0.4777], ["Si", 0.5, 0.1667, 0.4777], ["Si", 0.6667, 0.5, 0.4777], ["Si", 0.8333, 0.8333, 0.4777], ["Si", 0.6667, 1.0, 0.4777], ["Si", 0.8333, 0.3333, 0.4777], ["Si", 0.0, 0.6667, 0.4777], ["Si", 0.0, 0.1667, 0.4777], ["C", 0.1667, 0.6667, 0.4642], ["C", 0.3333, 0.0, 0.4642], ["C", 0.1667, 0.1667, 0.4642], ["C", 0.3333, 0.5, 0.4642], ["C", 0.5, 0.8333, 0.4642], ["C", 0.5, 0.3333, 0.4642], ["C", 0.6667, 0.6667, 0.4642], ["C", 0.8333, 0.0, 0.4642], ["C", 0.6667, 0.1667, 0.4642], ["C", 0.8333, 0.5, 0.4642], ["C", 0.0, 0.8333, 0.4642], ["C", 0.0, 0.3333, 0.4642], ["Si", 0.1667, 0.6667, 0.4239], ["Si", 0.3333, 0.0, 0.4239], ["Si", 0.1667, 0.1667, 0.4239], ["Si", 0.3333, 0.5, 0.4239], ["Si", 0.5, 0.8333, 0.4239], ["Si", 0.5, 0.3333, 0.4239], ["Si", 0.6667, 0.6667, 0.4239], ["Si", 0.8333, 0.0, 0.4239], ["Si", 0.6667, 0.1667, 0.4239], ["Si", 0.8333, 0.5, 0.4239], ["Si", 0.0, 0.8333, 0.4239], ["Si", 0.0, 0.3333, 0.4239], ["C", 1.0, 0.5, 0.4106], ["C", 0.1667, 0.8333, 0.4106], ["C", 0.0, 0.0, 0.4106], ["C", 0.1667, 0.3333, 0.4106], ["C", 0.3333, 0.6667, 0.4106], ["C", 0.3333, 0.1667, 0.4106], ["C", 0.5, 0.5, 0.4106], ["C", 0.6667, 0.8333, 0.4106], ["C", 0.5, 1.0, 0.4106], ["C", 0.6667, 0.3333, 0.4106], ["C", 0.8333, 0.6667, 0.4106], ["C", 0.8333, 0.1667, 0.4106], ["Si", 1.0, 0.5, 0.3701], ["Si", 0.1667, 0.8333, 0.3701], ["Si", 0.0, 0.0, 0.3701], ["Si", 0.1667, 0.3333, 0.3701], ["Si", 0.3333, 0.6667, 0.3701], ["Si", 0.3333, 0.1667, 0.3701], ["Si", 0.5, 0.5, 0.3701], ["Si", 0.6667, 0.8333, 0.3701], ["Si", 0.5, 1.0, 0.3701], ["Si", 0.6667, 0.3333, 0.3701], ["Si", 0.8333, 0.6667, 0.3701], ["Si", 0.8333, 0.1667, 0.3701], ["C", 0.1667, 0.6667, 0.3567], ["C", 0.3333, 0.0, 0.3567], ["C", 0.1667, 0.1667, 0.3567], ["C", 0.3333, 0.5, 0.3567], ["C", 0.5, 0.8333, 0.3567], ["C", 0.5, 0.3333, 0.3567], ["C", 0.6667, 0.6667, 0.3567], ["C", 0.8333, 0.0, 0.3567], ["C", 0.6667, 0.1667, 0.3567], ["C", 0.8333, 0.5, 0.3567], ["C", 0.0, 0.8333, 0.3567], ["C", 0.0, 0.3333, 0.3567], ["H", 0.1667, 0.6667, 0.3338], ["H", 0.3333, 0.0, 0.3338], ["H", 0.1667, 0.1667, 0.3338], ["H", 0.3333, 0.5, 0.3338], ["H", 0.5, 0.8333, 0.3338], ["H", 0.5, 0.3333, 0.3338], ["H", 0.6667, 0.6667, 0.3338], ["H", 0.8333, 0.0, 0.3338], ["H", 0.6667, 0.1667, 0.3338], ["H", 0.8333, 0.5, 0.3338], ["H", 0.0, 0.8333, 0.3338], ["H", 0.0, 0.3333, 0.3338], ["Si", 0.9964, 0.5031, 0.9997], ["Si", 0.1649, 0.8329, 0.0033], ["Si", 1.0, 0.0069, 0.9992], ["Si", 0.1647, 0.3342, 0.0013], ["Si", 0.3291, 0.6645, 0.9973], ["Si", 0.3326, 0.1619, 0.0029], ["Si", 0.501, 0.5069, 0.9998], ["Si", 0.6703, 0.8353, 0.0006], ["Si", 0.4952, 0.9968, 0.0027], ["Si", 0.66, 0.3322, 0.9988], ["Si", 0.8296, 0.6647, 0.9994], ["Si", 0.8291, 0.1695, 0.0023], ["C", 0.1657, 0.6661, 0.0134], ["C", 0.3312, 0.9974, 0.0164], ["C", 0.1672, 0.1676, 0.0135], ["C", 0.331, 0.5014, 0.0127], ["C", 0.4988, 0.8303, 0.0122], ["C", 0.497, 0.3347, 0.0126], ["C", 0.6682, 0.6693, 0.014], ["C", 0.8334, 0.0028, 0.014], ["C", 0.6604, 0.1674, 0.0137], ["C", 0.8273, 0.4975, 0.0129], ["C", 0.9968, 0.8351, 0.0122], ["C", 0.9986, 0.3363, 0.0134], ["Si", 0.1669, 0.6661, 0.0538], ["Si", 0.3331, 0.9995, 0.0556], ["Si", 0.1666, 0.1667, 0.0542], ["Si", 0.333, 0.5007, 0.0535], ["Si", 0.4994, 0.832, 0.0536], ["Si", 0.5001, 0.3341, 0.0537], ["Si", 0.6672, 0.6673, 0.054], ["Si", 0.8335, 0.0, 0.0541], ["Si", 0.6654, 0.1674, 0.0542], ["Si", 0.8317, 0.4992, 0.0535], ["Si", 0.9987, 0.8336, 0.0536], ["Si", 0.0001, 0.3344, 0.054], ["C", 0.1667, 0.5, 0.0671], ["C", 0.3333, 0.8333, 0.0671], ["C", 0.1667, 1.0, 0.0671], ["C", 0.3333, 0.3333, 0.0671], ["C", 0.5, 0.6667, 0.0671], ["C", 0.5, 0.1667, 0.0671], ["C", 0.6667, 0.5, 0.0671], ["C", 0.8333, 0.8333, 0.0671], ["C", 0.6667, 1.0, 0.0671], ["C", 0.8333, 0.3333, 0.0671], ["C", 0.0, 0.6667, 0.0671], ["C", 0.0, 0.1667, 0.0671], ["Si", 0.1667, 0.5, 0.1075], ["Si", 0.3333, 0.8333, 0.1075], ["Si", 0.1667, 1.0, 0.1075], ["Si", 0.3333, 0.3333, 0.1075], ["Si", 0.5, 0.6667, 0.1075], ["Si", 0.5, 0.1667, 0.1075], ["Si", 0.6667, 0.5, 0.1075], ["Si", 0.8333, 0.8333, 0.1075], ["Si", 0.6667, 1.0, 0.1075], ["Si", 0.8333, 0.3333, 0.1075], ["Si", 0.0, 0.6667, 0.1075], ["Si", 0.0, 0.1667, 0.1075], ["C", 0.1667, 0.6667, 0.121], ["C", 0.3333, 0.0, 0.121], ["C", 0.1667, 0.1667, 0.121], ["C", 0.3333, 0.5, 0.121], ["C", 0.5, 0.8333, 0.121], ["C", 0.5, 0.3333, 0.121], ["C", 0.6667, 0.6667, 0.121], ["C", 0.8333, 0.0, 0.121], ["C", 0.6667, 0.1667, 0.121], ["C", 0.8333, 0.5, 0.121], ["C", 0.0, 0.8333, 0.121], ["C", 0.0, 0.3333, 0.121], ["Si", 0.1667, 0.6667, 0.1613], ["Si", 0.3333, 0.0, 0.1613], ["Si", 0.1667, 0.1667, 0.1613], ["Si", 0.3333, 0.5, 0.1613], ["Si", 0.5, 0.8333, 0.1613], ["Si", 0.5, 0.3333, 0.1613], ["Si", 0.6667, 0.6667, 0.1613], ["Si", 0.8333, 0.0, 0.1613], ["Si", 0.6667, 0.1667, 0.1613], ["Si", 0.8333, 0.5, 0.1613], ["Si", 0.0, 0.8333, 0.1613], ["Si", 0.0, 0.3333, 0.1613], ["C", 1.0, 0.5, 0.1746], ["C", 0.1667, 0.8333, 0.1746], ["C", 0.0, 0.0, 0.1746], ["C", 0.1667, 0.3333, 0.1746], ["C", 0.3333, 0.6667, 0.1746], ["C", 0.3333, 0.1667, 0.1746], ["C", 0.5, 0.5, 0.1746], ["C", 0.6667, 0.8333, 0.1746], ["C", 0.5, 1.0, 0.1746], ["C", 0.6667, 0.3333, 0.1746], ["C", 0.8333, 0.6667, 0.1746], ["C", 0.8333, 0.1667, 0.1746], ["Si", 1.0, 0.5, 0.2151], ["Si", 0.1667, 0.8333, 0.2151], ["Si", 0.0, 0.0, 0.2151], ["Si", 0.1667, 0.3333, 0.2151], ["Si", 0.3333, 0.6667, 0.2151], ["Si", 0.3333, 0.1667, 0.2151], ["Si", 0.5, 0.5, 0.2151], ["Si", 0.6667, 0.8333, 0.2151], ["Si", 0.5, 1.0, 0.2151], ["Si", 0.6667, 0.3333, 0.2151], ["Si", 0.8333, 0.6667, 0.2151], ["Si", 0.8333, 0.1667, 0.2151], ["C", 0.1667, 0.6667, 0.2285], ["C", 0.3333, 0.0, 0.2285], ["C", 0.1667, 0.1667, 0.2285], ["C", 0.3333, 0.5, 0.2285], ["C", 0.5, 0.8333, 0.2285], ["C", 0.5, 0.3333, 0.2285], ["C", 0.6667, 0.6667, 0.2285], ["C", 0.8333, 0.0, 0.2285], ["C", 0.6667, 0.1667, 0.2285], ["C", 0.8333, 0.5, 0.2285], ["C", 0.0, 0.8333, 0.2285], ["C", 0.0, 0.3333, 0.2285], ["H", 0.1667, 0.6667, 0.2514], ["H", 0.3333, 0.0, 0.2514], ["H", 0.1667, 0.1667, 0.2514], ["H", 0.3333, 0.5, 0.2514], ["H", 0.5, 0.8333, 0.2514], ["H", 0.5, 0.3333, 0.2514], ["H", 0.6667, 0.6667, 0.2514], ["H", 0.8333, 0.0, 0.2514], ["H", 0.6667, 0.1667, 0.2514], ["H", 0.8333, 0.5, 0.2514], ["H", 0.0, 0.8333, 0.2514], ["H", 0.0, 0.3333, 0.2514], ["O", 0.2284, 0.4428, 0.8973], ["P", 0.9229, 0.9418, 0.8304], ["Hf", 0.2073, 0.5088, 0.6503], ["P", 0.3262, 0.9847, 0.9548], ["P", 0.5001, 0.6024, 0.6963], ["O", 0.9326, 0.2714, 0.8577], ["O", 0.636, 0.319, 0.9628], ["O", 0.1806, 0.683, 0.6667], ["O", 0.1472, 0.8581, 0.7227], ["O", 0.5928, 0.7513, 0.7926], ["O", 0.9993, 0.1861, 0.9222], ["O", 0.0771, 0.7513, 0.7771], ["O", 0.2614, 0.9335, 0.8085], ["O", 0.3137, 0.2663, 0.875], ["O", 0.1868, 0.8523, 0.9677], ["P", 0.9337, 0.8225, 0.8825], ["O", 0.18, 0.8342, 0.6211], ["N", 0.7411, 0.1804, 0.6765], ["Hf", 0.3818, 0.3905, 0.908], ["O", 0.6412, 0.9773, 0.8662], ["O", 0.6283, 0.6621, 0.6756], ["O", 0.4067, 0.0462, 0.8564], ["O", 0.9355, 0.214, 0.7174], ["P", 0.1023, 0.1869, 0.9453], ["Hf", 0.4659, 0.6263, 0.7588], ["O", 0.3418, 0.1595, 0.6239], ["O", 0.5214, 0.8482, 0.6654], ["N", 0.1767, 0.0334, 0.7665], ["N", 0.0166, 0.8846, 0.6671], ["Hf", 0.012, 0.7131, 0.6504], ["Hf", 0.6977, 0.9831, 0.6438], ["O", 0.4789, 0.6068, 0.915], ["O", 0.7893, 0.3958, 0.9197], ["Hf", 0.484, 0.3139, 0.7385], ["O", 0.9922, 0.5222, 0.9658], ["N", 0.8405, 0.8278, 0.8573], ["P", 0.5891, 0.12, 0.6967], ["N", 0.0024, 0.04, 0.9627], ["Hf", 0.2969, 0.6359, 0.9194], ["O", 0.1533, 0.1661, 0.6658], ["P", 0.6334, 0.3393, 0.9293], ["N", 0.8073, 0.9854, 0.8159], ["Hf", 0.2249, 0.267, 0.7869], ["N", 0.4007, 0.4176, 0.7682], ["O", 0.0099, 0.5068, 0.6219], ["O", 0.9949, 0.0231, 0.6232], ["Hf", 0.1671, 0.6975, 0.746], ["O", 0.8381, 0.526, 0.6653], ["P", 0.9727, 0.3281, 0.7464], ["O", 0.0061, 0.3453, 0.6704], ["Hf", 0.9429, 0.6016, 0.931], ["O", 0.1803, 0.3657, 0.6211], ["O", 0.5269, 0.2188, 0.7738], ["P", 0.6017, 0.9303, 0.8966], ["O", 0.6009, 0.4638, 0.9229], ["O", 0.8232, 0.258, 0.7612], ["O", 0.5971, 0.0032, 0.8013], ["O", 0.1194, 0.6431, 0.9125], ["Hf", 0.306, 0.071, 0.8858], ["O", 0.2426, 0.2146, 0.931], ["O", 0.1886, 0.3712, 0.8199], ["O", 0.3318, 0.2234, 0.817], ["P", 0.2504, 0.0057, 0.7373], ["Hf", 0.8268, 0.343, 0.6434], ["O", 0.3295, 0.6707, 0.6215], ["Hf", 0.127, 0.2934, 0.8565], ["O", 0.3546, 0.521, 0.6793], ["N", 0.8183, 0.1777, 0.6208], ["O", 0.5181, 0.3628, 0.6711], ["O", 0.652, 0.24, 0.831], ["Hf", 0.6552, 0.5292, 0.648], ["N", 0.0372, 0.4884, 0.7377], ["P", 0.6797, 0.9183, 0.7917], ["O", 0.5237, 0.5054, 0.7182], ["Hf", 0.8066, 0.0378, 0.9396], ["O", 0.6963, 0.8653, 0.9096], ["O", 0.5068, 0.2173, 0.9144], ["N", 0.9966, 0.8889, 0.8091], ["O", 0.6912, 0.8455, 0.965], ["O", 0.5149, 0.9904, 0.6196], ["Hf", 0.6107, 0.1004, 0.7537], ["O", 0.3334, 0.1231, 0.968], ["O", 0.0347, 0.0878, 0.8456], ["O", 0.3168, 0.6715, 0.7651], ["Hf", 0.35, 0.1775, 0.6679], ["O", 0.5187, 0.535, 0.9662], ["Hf", 0.3663, 0.8672, 0.6505], ["O", 0.6839, 0.8325, 0.6185], ["O", 0.656, 0.0617, 0.9169], ["O", 0.7104, 0.9635, 0.7607], ["N", 0.6134, 0.2411, 0.7197], ["O", 0.8414, 0.6697, 0.6206], ["P", 0.0164, 0.0242, 0.6572], ["O", 0.6733, 0.3568, 0.6205], ["O", 0.8114, 0.1703, 0.9681], ["O", 0.4909, 0.7079, 0.7172], ["P", 0.9001, 0.1966, 0.6854], ["O", 0.4411, 0.8238, 0.9006], ["N", 0.4468, 0.0534, 0.6761], ["P", 0.1266, 0.9029, 0.7908], ["O", 0.5967, 0.0034, 0.7151], ["O", 0.156, 0.3243, 0.9655], ["Hf", 0.6698, 0.6795, 0.9351], ["O", 0.3689, 0.9656, 0.7484], ["O", 0.825, 0.6591, 0.9642], ["Hf", 0.7527, 0.1385, 0.8376], ["O", 0.5127, 0.5109, 0.6193], ["N", 0.0971, 0.9224, 0.8864], ["O", 0.0674, 0.2835, 0.7633], ["N", 0.8861, 0.0503, 0.6714], ["O", 0.321, 0.6592, 0.9624], ["N", 0.311, 0.151, 0.7184], ["Hf", 0.4442, 0.1304, 0.8151], ["O", 0.3127, 0.9651, 0.9238], ["O", 0.4631, 0.9856, 0.9671], ["N", 0.853, 0.7182, 0.9094]]}, "structure_after_r2scan": {"lattice_angstrom": [[9.228, 5.328, 0.0], [-9.228, 5.328, 0.0], [0.0, 0.0, 46.829]], "sites_fractional": [["Si", 0.0035, 0.499, 0.585], ["Si", 0.1715, 0.8338, 0.5853], ["Si", 0.0027, 0.0057, 0.587], ["Si", 0.1704, 0.3362, 0.5856], ["Si", 0.3358, 0.6657, 0.5852], ["Si", 0.3385, 0.1655, 0.5891], ["Si", 0.5029, 0.5006, 0.5846], ["Si", 0.6724, 0.8313, 0.5835], ["Si", 0.5049, 0.9987, 0.5846], ["Si", 0.6688, 0.3361, 0.5833], ["Si", 0.8378, 0.6682, 0.5845], ["Si", 0.8327, 0.1685, 0.585], ["C", 0.1686, 0.6662, 0.5719], ["C", 0.3371, 0.0005, 0.5728], ["C", 0.1719, 0.1683, 0.574], ["C", 0.3363, 0.501, 0.5716], ["C", 0.5029, 0.8312, 0.5715], ["C", 0.4995, 0.3317, 0.5721], ["C", 0.6709, 0.6653, 0.5708], ["C", 0.8374, 0.0026, 0.5716], ["C", 0.6665, 0.1677, 0.571], ["C", 0.8386, 0.502, 0.5713], ["C", 0.0047, 0.8381, 0.5732], ["C", 0.0026, 0.3334, 0.5718], ["Si", 0.1669, 0.6663, 0.5316], ["Si", 0.334, 0.0005, 0.5321], ["Si", 0.1677, 0.1668, 0.5326], ["Si", 0.3337, 0.5002, 0.5316], ["Si", 0.5, 0.8324, 0.5314], ["Si", 0.4988, 0.332, 0.5318], ["Si", 0.6674, 0.6662, 0.5311], ["Si", 0.8347, 0.0009, 0.5316], ["Si", 0.6661, 0.1666, 0.5312], ["Si", 0.8345, 0.5004, 0.5313], ["Si", 0.0008, 0.8348, 0.5321], ["Si", 0.0003, 0.3332, 0.5316], ["C", 0.1667, 0.5, 0.5181], ["C", 0.3333, 0.8333, 0.5181], ["C", 0.1667, 1.0, 0.5181], ["C", 0.3333, 0.3333, 0.5181], ["C", 0.5, 0.6667, 0.5181], ["C", 0.5, 0.1667, 0.5181], ["C", 0.6667, 0.5, 0.5181], ["C", 0.8333, 0.8333, 0.5181], ["C", 0.6667, 1.0, 0.5181], ["C", 0.8333, 0.3333, 0.5181], ["C", 0.0, 0.6667, 0.5181], ["C", 0.0, 0.1667, 0.5181], ["Si", 0.1667, 0.5, 0.4777], ["Si", 0.3333, 0.8333, 0.4777], ["Si", 0.1667, 1.0, 0.4777], ["Si", 0.3333, 0.3333, 0.4777], ["Si", 0.5, 0.6667, 0.4777], ["Si", 0.5, 0.1667, 0.4777], ["Si", 0.6667, 0.5, 0.4777], ["Si", 0.8333, 0.8333, 0.4777], ["Si", 0.6667, 1.0, 0.4777], ["Si", 0.8333, 0.3333, 0.4777], ["Si", 0.0, 0.6667, 0.4777], ["Si", 0.0, 0.1667, 0.4777], ["C", 0.1667, 0.6667, 0.4642], ["C", 0.3333, 0.0, 0.4642], ["C", 0.1667, 0.1667, 0.4642], ["C", 0.3333, 0.5, 0.4642], ["C", 0.5, 0.8333, 0.4642], ["C", 0.5, 0.3333, 0.4642], ["C", 0.6667, 0.6667, 0.4642], ["C", 0.8333, 0.0, 0.4642], ["C", 0.6667, 0.1667, 0.4642], ["C", 0.8333, 0.5, 0.4642], ["C", 0.0, 0.8333, 0.4642], ["C", 0.0, 0.3333, 0.4642], ["Si", 0.1667, 0.6667, 0.4239], ["Si", 0.3333, 0.0, 0.4239], ["Si", 0.1667, 0.1667, 0.4239], ["Si", 0.3333, 0.5, 0.4239], ["Si", 0.5, 0.8333, 0.4239], ["Si", 0.5, 0.3333, 0.4239], ["Si", 0.6667, 0.6667, 0.4239], ["Si", 0.8333, 0.0, 0.4239], ["Si", 0.6667, 0.1667, 0.4239], ["Si", 0.8333, 0.5, 0.4239], ["Si", 0.0, 0.8333, 0.4239], ["Si", 0.0, 0.3333, 0.4239], ["C", 1.0, 0.5, 0.4106], ["C", 0.1667, 0.8333, 0.4106], ["C", 0.0, 0.0, 0.4106], ["C", 0.1667, 0.3333, 0.4106], ["C", 0.3333, 0.6667, 0.4106], ["C", 0.3333, 0.1667, 0.4106], ["C", 0.5, 0.5, 0.4106], ["C", 0.6667, 0.8333, 0.4106], ["C", 0.5, 1.0, 0.4106], ["C", 0.6667, 0.3333, 0.4106], ["C", 0.8333, 0.6667, 0.4106], ["C", 0.8333, 0.1667, 0.4106], ["Si", 1.0, 0.5, 0.3701], ["Si", 0.1667, 0.8333, 0.3701], ["Si", 0.0, 0.0, 0.3701], ["Si", 0.1667, 0.3333, 0.3701], ["Si", 0.3333, 0.6667, 0.3701], ["Si", 0.3333, 0.1667, 0.3701], ["Si", 0.5, 0.5, 0.3701], ["Si", 0.6667, 0.8333, 0.3701], ["Si", 0.5, 1.0, 0.3701], ["Si", 0.6667, 0.3333, 0.3701], ["Si", 0.8333, 0.6667, 0.3701], ["Si", 0.8333, 0.1667, 0.3701], ["C", 0.1667, 0.6667, 0.3567], ["C", 0.3333, 0.0, 0.3567], ["C", 0.1667, 0.1667, 0.3567], ["C", 0.3333, 0.5, 0.3567], ["C", 0.5, 0.8333, 0.3567], ["C", 0.5, 0.3333, 0.3567], ["C", 0.6667, 0.6667, 0.3567], ["C", 0.8333, 0.0, 0.3567], ["C", 0.6667, 0.1667, 0.3567], ["C", 0.8333, 0.5, 0.3567], ["C", 0.0, 0.8333, 0.3567], ["C", 0.0, 0.3333, 0.3567], ["H", 0.1667, 0.6667, 0.3338], ["H", 0.3333, 0.0, 0.3338], ["H", 0.1667, 0.1667, 0.3338], ["H", 0.3333, 0.5, 0.3338], ["H", 0.5, 0.8333, 0.3338], ["H", 0.5, 0.3333, 0.3338], ["H", 0.6667, 0.6667, 0.3338], ["H", 0.8333, 0.0, 0.3338], ["H", 0.6667, 0.1667, 0.3338], ["H", 0.8333, 0.5, 0.3338], ["H", 0.0, 0.8333, 0.3338], ["H", 0.0, 0.3333, 0.3338], ["Si", 0.9968, 0.5025, 0.9992], ["Si", 0.1643, 0.8321, 0.003], ["Si", 1.0, 0.0062, 0.9989], ["Si", 0.1652, 0.3336, 0.0008], ["Si", 0.3291, 0.6645, 0.9972], ["Si", 0.3326, 0.1619, 0.0024], ["Si", 0.5005, 0.506, 0.9991], ["Si", 0.6699, 0.8349, 0.0003], ["Si", 0.4951, 0.997, 0.0021], ["Si", 0.6605, 0.3325, 0.9984], ["Si", 0.8298, 0.6642, 0.9991], ["Si", 0.8283, 0.1692, 0.0017], ["C", 0.1656, 0.6659, 0.0133], ["C", 0.3311, 0.9973, 0.0161], ["C", 0.1675, 0.1674, 0.0135], ["C", 0.331, 0.5009, 0.0124], ["C", 0.4989, 0.8309, 0.012], ["C", 0.4971, 0.3344, 0.0124], ["C", 0.6677, 0.6687, 0.0137], ["C", 0.8331, 0.0028, 0.0138], ["C", 0.6601, 0.1673, 0.0135], ["C", 0.8279, 0.4972, 0.0127], ["C", 0.9968, 0.8346, 0.0122], ["C", 0.9989, 0.3355, 0.013], ["Si", 0.1668, 0.666, 0.0537], ["Si", 0.3331, 0.9994, 0.0553], ["Si", 0.1666, 0.1666, 0.054], ["Si", 0.3329, 0.5005, 0.0532], ["Si", 0.4995, 0.8321, 0.0533], ["Si", 0.4999, 0.334, 0.0534], ["Si", 0.6671, 0.667, 0.0537], ["Si", 0.8335, 0.0, 0.0539], ["Si", 0.6652, 0.1672, 0.054], ["Si", 0.8317, 0.499, 0.0533], ["Si", 0.9986, 0.8335, 0.0535], ["Si", 0.0001, 0.3343, 0.0536], ["C", 0.1667, 0.5, 0.0671], ["C", 0.3333, 0.8333, 0.0671], ["C", 0.1667, 1.0, 0.0671], ["C", 0.3333, 0.3333, 0.0671], ["C", 0.5, 0.6667, 0.0671], ["C", 0.5, 0.1667, 0.0671], ["C", 0.6667, 0.5, 0.0671], ["C", 0.8333, 0.8333, 0.0671], ["C", 0.6667, 1.0, 0.0671], ["C", 0.8333, 0.3333, 0.0671], ["C", 0.0, 0.6667, 0.0671], ["C", 0.0, 0.1667, 0.0671], ["Si", 0.1667, 0.5, 0.1075], ["Si", 0.3333, 0.8333, 0.1075], ["Si", 0.1667, 1.0, 0.1075], ["Si", 0.3333, 0.3333, 0.1075], ["Si", 0.5, 0.6667, 0.1075], ["Si", 0.5, 0.1667, 0.1075], ["Si", 0.6667, 0.5, 0.1075], ["Si", 0.8333, 0.8333, 0.1075], ["Si", 0.6667, 1.0, 0.1075], ["Si", 0.8333, 0.3333, 0.1075], ["Si", 0.0, 0.6667, 0.1075], ["Si", 0.0, 0.1667, 0.1075], ["C", 0.1667, 0.6667, 0.121], ["C", 0.3333, 0.0, 0.121], ["C", 0.1667, 0.1667, 0.121], ["C", 0.3333, 0.5, 0.121], ["C", 0.5, 0.8333, 0.121], ["C", 0.5, 0.3333, 0.121], ["C", 0.6667, 0.6667, 0.121], ["C", 0.8333, 0.0, 0.121], ["C", 0.6667, 0.1667, 0.121], ["C", 0.8333, 0.5, 0.121], ["C", 0.0, 0.8333, 0.121], ["C", 0.0, 0.3333, 0.121], ["Si", 0.1667, 0.6667, 0.1613], ["Si", 0.3333, 0.0, 0.1613], ["Si", 0.1667, 0.1667, 0.1613], ["Si", 0.3333, 0.5, 0.1613], ["Si", 0.5, 0.8333, 0.1613], ["Si", 0.5, 0.3333, 0.1613], ["Si", 0.6667, 0.6667, 0.1613], ["Si", 0.8333, 0.0, 0.1613], ["Si", 0.6667, 0.1667, 0.1613], ["Si", 0.8333, 0.5, 0.1613], ["Si", 0.0, 0.8333, 0.1613], ["Si", 0.0, 0.3333, 0.1613], ["C", 1.0, 0.5, 0.1746], ["C", 0.1667, 0.8333, 0.1746], ["C", 0.0, 0.0, 0.1746], ["C", 0.1667, 0.3333, 0.1746], ["C", 0.3333, 0.6667, 0.1746], ["C", 0.3333, 0.1667, 0.1746], ["C", 0.5, 0.5, 0.1746], ["C", 0.6667, 0.8333, 0.1746], ["C", 0.5, 1.0, 0.1746], ["C", 0.6667, 0.3333, 0.1746], ["C", 0.8333, 0.6667, 0.1746], ["C", 0.8333, 0.1667, 0.1746], ["Si", 1.0, 0.5, 0.2151], ["Si", 0.1667, 0.8333, 0.2151], ["Si", 0.0, 0.0, 0.2151], ["Si", 0.1667, 0.3333, 0.2151], ["Si", 0.3333, 0.6667, 0.2151], ["Si", 0.3333, 0.1667, 0.2151], ["Si", 0.5, 0.5, 0.2151], ["Si", 0.6667, 0.8333, 0.2151], ["Si", 0.5, 1.0, 0.2151], ["Si", 0.6667, 0.3333, 0.2151], ["Si", 0.8333, 0.6667, 0.2151], ["Si", 0.8333, 0.1667, 0.2151], ["C", 0.1667, 0.6667, 0.2285], ["C", 0.3333, 0.0, 0.2285], ["C", 0.1667, 0.1667, 0.2285], ["C", 0.3333, 0.5, 0.2285], ["C", 0.5, 0.8333, 0.2285], ["C", 0.5, 0.3333, 0.2285], ["C", 0.6667, 0.6667, 0.2285], ["C", 0.8333, 0.0, 0.2285], ["C", 0.6667, 0.1667, 0.2285], ["C", 0.8333, 0.5, 0.2285], ["C", 0.0, 0.8333, 0.2285], ["C", 0.0, 0.3333, 0.2285], ["H", 0.1667, 0.6667, 0.2514], ["H", 0.3333, 0.0, 0.2514], ["H", 0.1667, 0.1667, 0.2514], ["H", 0.3333, 0.5, 0.2514], ["H", 0.5, 0.8333, 0.2514], ["H", 0.5, 0.3333, 0.2514], ["H", 0.6667, 0.6667, 0.2514], ["H", 0.8333, 0.0, 0.2514], ["H", 0.6667, 0.1667, 0.2514], ["H", 0.8333, 0.5, 0.2514], ["H", 0.0, 0.8333, 0.2514], ["H", 0.0, 0.3333, 0.2514], ["O", 0.2281, 0.4488, 0.8992], ["P", 0.9074, 0.9233, 0.8285], ["Hf", 0.1929, 0.4969, 0.6487], ["P", 0.3243, 0.9842, 0.9546], ["P", 0.4731, 0.5508, 0.6965], ["O", 0.9363, 0.2676, 0.8541], ["O", 0.638, 0.322, 0.9625], ["O", 0.1778, 0.6746, 0.6661], ["O", 0.1215, 0.8202, 0.7229], ["O", 0.5346, 0.7119, 0.8067], ["O", 0.9991, 0.187, 0.9223], ["O", 0.0532, 0.7173, 0.7782], ["O", 0.2373, 0.9051, 0.8096], ["O", 0.315, 0.2729, 0.8744], ["O", 0.1848, 0.8514, 0.9674], ["P", 0.9304, 0.8304, 0.8833], ["O", 0.1778, 0.8253, 0.6204], ["N", 0.7348, 0.164, 0.6772], ["Hf", 0.3778, 0.3951, 0.9079], ["O", 0.6484, 0.9799, 0.8657], ["O", 0.6122, 0.6226, 0.6786], ["O", 0.3873, 0.0283, 0.8582], ["O", 0.9274, 0.1912, 0.7179], ["P", 0.103, 0.185, 0.945], ["Hf", 0.4485, 0.6138, 0.7653], ["O", 0.3446, 0.1558, 0.6241], ["O", 0.5215, 0.8335, 0.6641], ["N", 0.157, 0.9977, 0.7662], ["N", 0.0178, 0.8817, 0.6658], ["Hf", 0.0142, 0.7097, 0.6504], ["Hf", 0.6986, 0.977, 0.6438], ["O", 0.4825, 0.6133, 0.9147], ["O", 0.79, 0.3991, 0.919], ["Hf", 0.4692, 0.2797, 0.7388], ["O", 0.9941, 0.5199, 0.9652], ["N", 0.8349, 0.8217, 0.8573], ["P", 0.5811, 0.0934, 0.6975], ["N", 0.0032, 0.0385, 0.9623], ["Hf", 0.2997, 0.6425, 0.9193], ["O", 0.1635, 0.1646, 0.6647], ["P", 0.6346, 0.3414, 0.9291], ["N", 0.7841, 0.9583, 0.8146], ["Hf", 0.2229, 0.2533, 0.786], ["N", 0.4026, 0.4028, 0.7668], ["O", 0.004, 0.4946, 0.6215], ["O", 0.9974, 0.021, 0.6225], ["Hf", 0.1294, 0.6543, 0.7464], ["O", 0.8436, 0.5241, 0.6643], ["P", 0.9463, 0.2861, 0.7487], ["O", 0.999, 0.3375, 0.6716], ["Hf", 0.9451, 0.6032, 0.931], ["O", 0.1761, 0.3565, 0.6201], ["O", 0.4992, 0.1722, 0.7745], ["P", 0.6074, 0.9342, 0.896], ["O", 0.5994, 0.4635, 0.922], ["O", 0.7983, 0.1888, 0.7635], ["O", 0.5723, 0.9791, 0.8034], ["O", 0.1219, 0.6504, 0.9122], ["Hf", 0.3032, 0.0755, 0.8871], ["O", 0.2399, 0.2108, 0.9294], ["O", 0.1972, 0.3684, 0.8179], ["O", 0.3177, 0.1995, 0.8165], ["P", 0.2291, 0.9678, 0.7375], ["Hf", 0.8155, 0.3332, 0.6445], ["O", 0.3243, 0.6615, 0.6206], ["Hf", 0.1256, 0.2797, 0.8531], ["O", 0.3422, 0.5188, 0.6773], ["N", 0.8131, 0.1731, 0.6207], ["O", 0.5565, 0.3369, 0.6653], ["O", 0.6372, 0.2185, 0.831], ["Hf", 0.6601, 0.5242, 0.6471], ["N", 0.9904, 0.4448, 0.7411], ["P", 0.631, 0.87, 0.7979], ["O", 0.4495, 0.4037, 0.7072], ["Hf", 0.8081, 0.0374, 0.9397], ["O", 0.7011, 0.8679, 0.909], ["O", 0.5112, 0.2159, 0.9144], ["N", 0.9693, 0.8567, 0.8077], ["O", 0.6919, 0.8448, 0.9647], ["O", 0.5127, 0.9821, 0.6194], ["Hf", 0.5763, 0.0506, 0.7543], ["O", 0.3313, 0.123, 0.9673], ["O", 0.0258, 0.0788, 0.8389], ["O", 0.2814, 0.6319, 0.7653], ["Hf", 0.3612, 0.1754, 0.6685], ["O", 0.5165, 0.5316, 0.9654], ["Hf", 0.3665, 0.8544, 0.6503], ["O", 0.6873, 0.8299, 0.6179], ["O", 0.6628, 0.0659, 0.9161], ["O", 0.6243, 0.862, 0.7647], ["N", 0.601, 0.2071, 0.7218], ["O", 0.8434, 0.6661, 0.6198], ["P", 0.0233, 0.0245, 0.6566], ["O", 0.6822, 0.3581, 0.6181], ["O", 0.809, 0.1695, 0.9676], ["O", 0.485, 0.6421, 0.7224], ["P", 0.8961, 0.1861, 0.6859], ["O", 0.4466, 0.8289, 0.8998], ["N", 0.4422, 0.0364, 0.6765], ["P", 0.1042, 0.8707, 0.7909], ["O", 0.5887, 0.9732, 0.7149], ["O", 0.1613, 0.3231, 0.9649], ["Hf", 0.67, 0.6789, 0.9348], ["O", 0.345, 0.9204, 0.7477], ["O", 0.8258, 0.6585, 0.964], ["Hf", 0.7529, 0.1323, 0.8347], ["O", 0.5132, 0.506, 0.619], ["N", 0.0902, 0.9465, 0.887], ["O", 0.0561, 0.256, 0.7639], ["N", 0.8919, 0.0497, 0.6699], ["O", 0.3218, 0.6618, 0.9623], ["N", 0.299, 0.1148, 0.7193], ["Hf", 0.4255, 0.1003, 0.8158], ["O", 0.3099, 0.963, 0.9237], ["O", 0.462, 0.9855, 0.9665], ["N", 0.8546, 0.7186, 0.9094]]}, "definitions": "The barrier for holes is the channel's valence edge less the insulator's, and that for electrons is the insulator's conduction edge less the channel's. By our own rule, the glass's valence edge passes over one filled level for every 20 anions, which in oxides usually puts it 0.2 to 0.7 eV under the highest, and with nitrogen can put it further. Its conduction edge passes over up to as many empty levels that are spread over fewer than ten atoms.", "run_times": ["r²SCAN and HSE06 on the channel's crystal (8 atoms): 8 s on 16 vCPUs (Intel Xeon).", "melt, quench and vibrations of the glass with PET-MAD, 6 runs (105 atoms): 965 to 1,811 s each on 4 vCPUs (AMD EPYC, Intel Xeon).", "r²SCAN relaxation of the glass in the DFT code, 6 runs (105 atoms): 130 to 598 s each on 16 vCPUs (AMD EPYC, Intel Xeon).", "levels of the glass in the DFT code, once with HSE06 and twice with dielectric-dependent PBE0, 6 runs (105 atoms): 402 to 1,200 s each on 16 vCPUs (AMD EPYC, Intel Xeon).", "melt and quench of the insulator on the channel with PET-MAD, 10 runs (284 atoms): 793 to 1,548 s each on 16 vCPUs (AMD EPYC, Intel Xeon).", "r²SCAN relaxation of the stack in the DFT code, 10 runs (380 atoms): 249 to 449 s each on 16 vCPUs (AMD EPYC, Intel Xeon)."]}